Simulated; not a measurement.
{"formula": "BaTiSiO5", "space_group": "C2/c", "property": "infrared spectrum", "method": {"name": "r²SCAN, from the harmonic vibrations at Γ and the Born charges", "program": "dft", "known_error": "In our tests of r²SCAN on 200 measured infrared and Raman lines of 41 crystals, half of the frequencies were within 1.6% and nine in ten within 7%, soft ones worst, but no intensity was compared with a measurement."}, "notes": ["By symmetry, the optical modes are 9Ag + 12Bg, seen in Raman spectra alone; and 11Au + 13Bu, seen in infrared spectra alone.", "Only a few kinds of bond are examined in naming a mode's motion, so it may also stretch others.", "The lines are at their harmonic, transverse frequencies, and a negative one is imaginary. Stability away from Γ wasn't calculated. Intensities are areas, averaged over directions and for a mole of the formula as it's written. A relative one has the largest as 100, and is null where symmetry forbids the line. Brackets give the direction of the field that is absorbed. Only the main shares of the kinetic energy are given.", "The remaining notes are on the crystal's structure and ground state.", "The gap in r²SCAN is typically 20 to 30% too narrow, by our tests."], "caution": "Some of these results are doubtful; see the notes after them.", "structure": {"cell": {"a": 6.875, "b": 9.165, "c": 7.211, "beta": 113.52}, "sites": [["Ba", "4e", 0, 0.3342, 0.25], ["Ti", "4a", 0, 0, 0], ["Si", "4e", 0, 0.692, 0.25], ["O", "4e", 0, 0.0535, 0.25], ["O", "8f", 0.0837, 0.2029, 0.6112], ["O", "8f", 0.1923, 0.4154, 0.8966]], "relaxed_in": "r²SCAN", "starting_structure": "a calculated one from the Alexandria database"}, "values": {"infrared_active_lines": 24, "strongest_line_cm-1": null, "as_calculated_for_the_unstable_structure": {"strongest_line_cm-1": null, "its_intensity_km_per_mol": null, "total_intensity_km_per_mol": 12616, "highest_polar_longitudinal_frequency_cm-1": 955, "lines": [{"frequency_cm-1": -112, "symmetry": "Bu (⊥ b)", "relative_intensity": 100, "raman_active": false, "kinetic_energy": "Ti 71%, O 26%", "motion": "stretches Ti–O"}, {"frequency_cm-1": 45, "symmetry": "Bg", "relative_intensity": null, "raman_active": true, "kinetic_energy": "Ba 78%, O 17%"}, {"frequency_cm-1": 78, "symmetry": "Bu (⊥ b)", "relative_intensity": 4, "raman_active": false, "kinetic_energy": "Ba 45%, O 29%, Ti 21%"}, {"frequency_cm-1": 104, "symmetry": "Bg", "relative_intensity": null, "raman_active": true, "kinetic_energy": "O 56%, Ba 35%"}, {"frequency_cm-1": 133, "symmetry": "Ag", "relative_intensity": null, "raman_active": true, "kinetic_energy": "Ba 88%"}, {"frequency_cm-1": 136, "symmetry": "Bu (⊥ b)", "relative_intensity": 38, "raman_active": false, "kinetic_energy": "Ti 49%, O 47%", "motion": "stretches Ti–O"}, {"frequency_cm-1": 137, "symmetry": "Au (∥ b)", "relative_intensity": 5, "raman_active": false, "kinetic_energy": "Ti 77%"}, {"frequency_cm-1": 149, "symmetry": "Bg", "relative_intensity": null, "raman_active": true, "kinetic_energy": "Ba 77%, O 21%"}, {"frequency_cm-1": 150, "symmetry": "Bu (⊥ b)", "relative_intensity": 1, "raman_active": false, "kinetic_energy": "Ba 38%, O 32%, Ti 26%"}, {"frequency_cm-1": 215, "symmetry": "Au (∥ b)", "relative_intensity": 7, "raman_active": false, "kinetic_energy": "O 53%, Ba 28%"}, {"frequency_cm-1": 223, "symmetry": "Bu (⊥ b)", "relative_intensity": 7, "raman_active": false, "kinetic_energy": "O 61%, Si 18%"}, {"frequency_cm-1": 251, "symmetry": "Au (∥ b)", "relative_intensity": 9, "raman_active": false, "kinetic_energy": "O 81%"}, {"frequency_cm-1": 254, "symmetry": "Ag", "relative_intensity": null, "raman_active": true, "kinetic_energy": "O 77%"}, {"frequency_cm-1": 258, "symmetry": "Bg", "relative_intensity": null, "raman_active": true, "kinetic_energy": "O 92%", "motion": "turns SiO₄ groups"}, {"frequency_cm-1": 259, "symmetry": "Bu (⊥ b)", "relative_intensity": 10, "raman_active": false, "kinetic_energy": "Ti 52%, O 39%"}, {"frequency_cm-1": 282, "symmetry": "Bu (⊥ b)", "relative_intensity": 0, "raman_active": false, "kinetic_energy": "O 81%", "motion": "turns SiO₄ groups"}, {"frequency_cm-1": 296, "symmetry": "Ag", "relative_intensity": null, "raman_active": true, "kinetic_energy": "O 85%"}, {"frequency_cm-1": 296, "symmetry": "Bg", "relative_intensity": null, "raman_active": true, "kinetic_energy": "O 71%, Si 26%", "motion": "shifts SiO₄ groups"}, {"frequency_cm-1": 315, "symmetry": "Bg", "relative_intensity": null, "raman_active": true, "kinetic_energy": "O 77%, Si 20%"}, {"frequency_cm-1": 327, "symmetry": "Au (∥ b)", "relative_intensity": 13, "raman_active": false, "kinetic_energy": "O 62%, Ti 35%"}, {"frequency_cm-1": 337, "symmetry": "Bg", "relative_intensity": null, "raman_active": true, "kinetic_energy": "O 91%"}, {"frequency_cm-1": 343, "symmetry": "Au (∥ b)", "relative_intensity": 11, "raman_active": false, "kinetic_energy": "Ti 49%, O 44%"}, {"frequency_cm-1": 362, "symmetry": "Bu (⊥ b)", "relative_intensity": 0, "raman_active": false, "kinetic_energy": "O 90%", "motion": "turns SiO₄ groups"}, {"frequency_cm-1": 373, "symmetry": "Ag", "relative_intensity": null, "raman_active": true, "kinetic_energy": "O 99%", "motion": "bends SiO₄ groups"}, {"frequency_cm-1": 408, "symmetry": "Bu (⊥ b)", "relative_intensity": 30, "raman_active": false, "kinetic_energy": "O 81%", "motion": "stretches Ti–O"}, {"frequency_cm-1": 409, "symmetry": "Ag", "relative_intensity": null, "raman_active": true, "kinetic_energy": "O 96%", "motion": "bends SiO₄ groups"}, {"frequency_cm-1": 414, "symmetry": "Au (∥ b)", "relative_intensity": 4, "raman_active": false, "kinetic_energy": "O 85%", "motion": "bends SiO₄ groups"}, {"frequency_cm-1": 465, "symmetry": "Au (∥ b)", "relative_intensity": 0, "raman_active": false, "kinetic_energy": "O 95%", "motion": "bends SiO₄ groups"}, {"frequency_cm-1": 465, "symmetry": "Ag", "relative_intensity": null, "raman_active": true, "kinetic_energy": "O 95%", "motion": "bends SiO₄ groups"}, {"frequency_cm-1": 470, "symmetry": "Bu (⊥ b)", "relative_intensity": 4, "raman_active": false, "kinetic_energy": "O 75%, Si 24%", "motion": "bends SiO₄ groups"}, {"frequency_cm-1": 502, "symmetry": "Au (∥ b)", "relative_intensity": 0, "raman_active": false, "kinetic_energy": "O 74%, Si 21%", "motion": "bends SiO₄ groups"}, {"frequency_cm-1": 517, "symmetry": "Bg", "relative_intensity": null, "raman_active": true, "kinetic_energy": "O 77%, Si 22%", "motion": "bends SiO₄ groups"}, {"frequency_cm-1": 529, "symmetry": "Bg", "relative_intensity": null, "raman_active": true, "kinetic_energy": "O 86%", "motion": "bends SiO₄ groups"}, {"frequency_cm-1": 533, "symmetry": "Bu (⊥ b)", "relative_intensity": 1, "raman_active": false, "kinetic_energy": "O 76%, Si 18%", "motion": "bends SiO₄ groups"}, {"frequency_cm-1": 549, "symmetry": "Ag", "relative_intensity": null, "raman_active": true, "kinetic_energy": "O 82%, Si 18%", "motion": "bends SiO₄ groups"}, {"frequency_cm-1": 573, "symmetry": "Au (∥ b)", "relative_intensity": 4, "raman_active": false, "kinetic_energy": "Ti 72%, O 26%", "motion": "stretches Ti–O"}, {"frequency_cm-1": 722, "symmetry": "Bg", "relative_intensity": null, "raman_active": true, "kinetic_energy": "O 80%, Si 20%", "motion": "stretches Ti–O"}, {"frequency_cm-1": 796, "symmetry": "Bu (⊥ b)", "relative_intensity": 35, "raman_active": false, "kinetic_energy": "O 55%, Si 43%", "motion": "stretches Si–O antisymmetrically"}, {"frequency_cm-1": 810, "symmetry": "Bg", "relative_intensity": null, "raman_active": true, "kinetic_energy": "O 56%, Si 44%", "motion": "stretches Si–O antisymmetrically"}, {"frequency_cm-1": 812, "symmetry": "Bu (⊥ b)", "relative_intensity": 21, "raman_active": false, "kinetic_energy": "O 54%, Si 45%", "motion": "stretches Si–O antisymmetrically"}, {"frequency_cm-1": 826, "symmetry": "Au (∥ b)", "relative_intensity": 29, "raman_active": false, "kinetic_energy": "O 57%, Si 41%", "motion": "stretches Si–O antisymmetrically"}, {"frequency_cm-1": 826, "symmetry": "Ag", "relative_intensity": null, "raman_active": true, "kinetic_energy": "O 58%, Si 42%", "motion": "stretches Si–O antisymmetrically"}, {"frequency_cm-1": 826, "symmetry": "Au (∥ b)", "relative_intensity": 8, "raman_active": false, "kinetic_energy": "O 92%", "motion": "stretches Si–O"}, {"frequency_cm-1": 848, "symmetry": "Ag", "relative_intensity": null, "raman_active": true, "kinetic_energy": "O 98%", "motion": "stretches Si–O symmetrically"}, {"frequency_cm-1": 931, "symmetry": "Bg", "relative_intensity": null, "raman_active": true, "kinetic_energy": "O 75%, Si 25%", "motion": "stretches Si–O antisymmetrically"}]}}, "ground_state": {"method": "r²SCAN", "program": "dft", "energy_above_hull_meV_per_atom": 70, "magnetic_order": "none"}, "notes_on_the_results": {"notes": ["The mode at 112i cm⁻¹ would give the strongest line if its frequency were real. No line or strength counts as a value, since the structure is unstable.", "The Born charges, as means over directions and each element's atoms, are 2.72 for Ba, 6.37 for Ti, 3.79 for Si and −2.58 for O. A line's dipole needn't follow from the mean Born charges, since their principal values run from 4.48 to 9.10 for Ti and from −7.18 to −1.13 for O.", "An imaginary frequency means that in r²SCAN the crystal would distort along that vibration. Moving the atoms along the vibration at 112i cm⁻¹ would lower the space group to Cc."]}, "run_times": {"this_property": ["r²SCAN DFPT Γ-point phonons, permittivity and Born charges with their ground state (16 atoms, 84 k-points, further k-points of its own for the field's response): 50 s on 16 vCPUs (Intel Xeon)."]}}